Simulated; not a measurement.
{"formula": "LaNi4As2", "space_group": "R-3m", "property": "relaxed structure and formation energy", "method": {"name": "r²SCAN", "program": "dft", "known_error": "On compounds other than oxides and halides in our tests, it missed measured formation enthalpies by 0.06 eV per atom and volumes by 1.6% on average. Its competing phases and elements may have used any of our builds. Put on one zero, their energies agreed within 0.13 meV per atom in nine of ten, but about one magnetic run in fifty ended in another state."}, "notes": ["A learned potential took the relaxation's first steps, and DFT finished it. No distortion of lower symmetry was looked for, except any that an order of spins or orbitals brings, so the crystal may be unstable against one.", "The hull is built from a list of measured and predicted phases of these elements, in the same method. Most of those were relaxed by a learned potential and then loosely by DFT, which in a few left the potential's cell as it was.", "In our tests the cohesive energies of 22 transition metals missed by 0.4 eV per atom on average, and a compound carries its elements' errors in proportion.", "The states at the Fermi level are averaged over about 0.1 eV.", "A label such as Ni1 counts that element's sites, in the structure's order.", "The formation energy is relative to double hcp La, ferromagnetic fcc Ni and black As (not its usual form)."], "structure": {"cell": {"a": 4.011, "c": 22.952}, "sites": [["La", "3a", 0, 0, 0], ["Ni", "6c", 0, 0, 0.1433], ["Ni", "6c", 0, 0, 0.4414], ["As", "6c", 0, 0, 0.2447]], "relaxed_in": "r²SCAN", "before_relaxation": {"source": "a calculated one from the Alexandria database", "space_group": "R-3m", "cell": {"a": 4.055, "c": 22.901}, "sites": [["La", "3a", 0, 0, 0], ["Ni", "6c", 0, 0, 0.143], ["Ni", "6c", 0, 0, 0.4402], ["As", "6c", 0, 0, 0.2457]]}}, "values": {"formation_energy_eV_per_atom": -0.606, "energy_above_hull_meV_per_atom": 62, "cohesive_energy_eV_per_atom": 4.65, "band_gap_eV": 0.0, "states_at_fermi_level_per_eV_per_atom": 0.59, "unenhanced_sommerfeld_coefficient_mJ_per_K2_per_mol_of_atoms": 1.38, "density_g_per_cm3": 8.16, "volume_Å3_per_atom": 15.23, "magnetic_order": "none", "dimensions_of_bonding": 3, "is_polar": false, "nearest_neighbours_Å": {"Ni–As": 2.33, "La–As": 3.08}, "neighbours": {"La": "6 As at 3.08 Å, 8 Ni (2 at 3.29 and 6 at 3.39 Å) and 6 La at 4.01 Å [LaAs₆ octahedron, angles 81 to 99°]", "Ni1": "4 As (1 at 2.33 and 3 at 2.63 Å), 6 Ni (3 at 2.45 and 3 at 2.55 Å) and 1 La at 3.29 Å [NiAs₄ tetrahedron, uneven bonds, angles 99 to 118°; 3 more Ni at 2.98 Å]", "Ni2": "3 As at 2.36 Å, 7 Ni (3 at 2.45, 1 at 2.69 and 3 at 2.98 Å) and 3 La at 3.39 Å", "As": "7 Ni (1 at 2.33, 3 at 2.36 and 3 at 2.63 Å) and 3 La at 3.08 Å"}, "lowest_mixture_of_other_formulas": [{"formula": "LaNi5As3", "space_group": "Cmcm", "share_of_atoms": 0.643, "formation_energy_eV_per_atom": -0.63, "structure_is_by_analogy": true}, {"formula": "Ni", "share_of_atoms": 0.214}, {"formula": "LaAs", "space_group": "Fm-3m", "share_of_atoms": 0.143, "formation_energy_eV_per_atom": -1.838, "structure_is_from": "the Materials Project"}], "energy_above_that_mixture_meV_per_atom": 62}, "notes_on_the_results": {"notes": ["Through its 6 As, La shares faces with 2 Ni, edges with 6 La and 6 Ni, and corners with 24 Ni. Through its 4 As, Ni1 shares a face with 1 La, edges with 6 Ni, and corners with 9 La and 12 Ni (Ni–As–Ni 79 to 141°). Through its 3 As, Ni2 shares edges with 3 La and 3 Ni, and corners with 3 La and 12 Ni (Ni–As–Ni 79 to 141°).", "The LaNi₅As₃ in the mixture lies 20 meV per atom below a measured form, which is in space group Pnma (COD 7222508).", "Another structure of this formula, one built by analogy with a form of TbNi₄As₂, in space group P4_2/mnm, lies 29 meV per atom above the crystal.", "No lower state came from starting with parallel or opposed spins."]}, "run_times": {"relaxation_and_ground_state": ["The learned potential PET-OMat, first guess at the structure, which DFT may not use (7 atoms): 11 s on 4 vCPUs (AMD EPYC).", "r²SCAN single point, 10 runs: from 8 s (7 atoms, 392 k-points, light settings) to 21 s (14 atoms, 196 k-points, spin-polarised, light settings) on 4 vCPUs (AMD EPYC), summing to 2.4 min.", "r²SCAN single point (14 atoms, 196 k-points, spin-polarised, light settings): 16 s on 16 vCPUs (AMD EPYC).", "r²SCAN relaxation (7 atoms, 400 k-points, 6 steps): 21 s on 4 vCPUs (AMD EPYC).", "r²SCAN relaxation (7 atoms, 864 k-points, 4 steps): 9 s on 16 vCPUs (Intel Xeon).", "r²SCAN single point with band energies (7 atoms, 400 k-points, bands at 213 k-points): 22 s on 4 vCPUs (AMD EPYC).", "Together these used 20 vCPU-minutes."]}}